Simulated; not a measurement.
{"formula": "Y3Mg3Rh2Ag", "space_group": "P-62m", "property": "plasma frequency and Fermi velocity", "method": {"name": "r²SCAN", "program": "The DFT code and BoltzTraP2 26.3.1", "known_error": "In our tests on 28 metals, its plasma frequencies missed the measured ones by 13% in the median and were mostly too high, most of all in the magnets Fe and FeSn, at 1.7 and 2.6 times the measured."}, "notes": ["BoltzTraP2 interpolated the bands from 108 irreducible k-points. The sums over the Fermi surface are at 300 K, without spin–orbit coupling. The plasma frequency is Drude's, unscreened. All electrons are taken to have one mean free path λ, which isn't calculated. Correlations that make electrons heavier are left out."], "values": {"plasma_frequency_eV": 3.19, "rms_fermi_velocity_1e5_m_per_s": 3.67, "resistivity_times_mean_free_path_1e-16_ohm_m2": 20.5, "lowest_plasma_frequency_eV": 2.7, "highest_plasma_frequency_eV": 3.99, "resistivity_times_mean_free_path_along_best_axis_1e-16_ohm_m2": 12.0, "resistivity_times_mean_free_path_along_worst_axis_1e-16_ohm_m2": 31.5}, "structure": {"cell": {"a": 7.451, "c": 4.009}, "sites": [["Y", "3f", 0.4205, 0, 0], ["Mg", "3g", 0.747, 0, 0.5], ["Rh", "2d", "1/3", "2/3", 0.5], ["Ag", "1a", 0, 0, 0]], "relaxed_in": "r²SCAN", "starting_structure": "a calculated one from the Open Quantum Materials Database"}, "ground_state": {"method": "r²SCAN", "program": "dft", "energy_above_hull_meV_per_atom": 17, "magnetic_order": "none"}, "notes_on_the_results": {"notes": ["The plasma frequency is 2.70 eV in the ab plane and 3.99 along c, with a root mean square of 3.19. On their own k-mesh, these sums have 0.62 states per eV and atom at the Fermi level.", "The resistivity times λ is 31.5 × 10⁻¹⁶ Ω m² in the ab plane and 12.0 along c, with a harmonic mean of 20.5."]}, "run_times": {"this_property": ["r²SCAN single point with band energies, 2 runs (9 atoms, 270 k-points): 20 s (bands at 56 k-points) and 27 s (bands at 108 k-points) on 4 vCPUs (AMD EPYC).", "r²SCAN single point with band energies (9 atoms, 270 k-points, bands at 320 k-points): 24 s on 16 vCPUs (AMD EPYC).", "BoltzTraP2, band interpolation and Boltzmann transport, 2 runs (9 atoms, 6 bands): 5 s (56 irreducible k-points) and 6 s (108 irreducible k-points) on 4 vCPUs (AMD EPYC).", "Together these used 10 vCPU-minutes."]}}